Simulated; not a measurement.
{"series": "Guests making the same hops into vacancies of amorphous Ti₃₈B₂₅N₃₇, in which only the guest changes", "guest": "W", "host": "amorphous Ti₃₈B₂₅N₃₇", "what": "One W atom on a site of Ti, hopping into a vacancy of that site's element beside it. A real glass needn't diffuse by vacancies, which can close up, above all when it's warm.", "method": "Plane-wave PAW DFT in our DFT code, in neutral cells at the host's own lattice, with a Gaussian smearing of 0.1 eV and no vibrational terms. r²SCAN relaxed the atoms to about 0.025 eV/Å, and ran climbing-image elastic bands to 0.06, at the one k-point (¼, ¼, ¼) and without the program's default test that a top has only one unstable direction. Its energies are single points with a search for lower electronic states, on a shifted 2×2×2 mesh, with a smooth cutoff centred on 510 eV, and are extrapolated to no smearing. PBEsol and RPBE have the same structures, scaled to the host's volume in that functional, with no relaxation or search of their own, so a very low barrier can come out negative. They start from r²SCAN's state, or for a foreign guest from V to Ni afresh, with a moment on it.", "search": "The learned potential PET-MAD-S 1.6 tried 24 random vacancies, each with up to three of its nearest like atoms. 24 stayed open at both ends of a hop with a barrier, and each took its easiest such hop. r²SCAN ran 12 of them for the host's own atom, and these are among those that it confirmed. So they aren't a fair sample of all its sites, and probably favour that atom over a guest. A guest starts from that atom's band. The potential also relaxed three bowed paths for it, and r²SCAN ran the lowest that went another way, if that was about as low. Other neighbours' hops, and the vacancy's way back round the guest, weren't tried.", "definitions": "The substitution energy is that of exchanging a host atom for the guest, with both elements as reservoirs. It and the binding count from any lower state to which the host relaxed once its atom was put back (host_settled_by_eV). A vacancy's formation energy is against its own element too. The binding is positive where the guest makes the vacancy cheaper to form. The barrier is the path's top over its start. The activation over the host's own atom is the guest's barrier, less that atom's on the same hop and less the binding. An element's reference is its crystal, relaxed in each functional: body-centred cubic W; hexagonal close-packed Ti. A rate is (kT/h) exp(−barrier/kT), with that prefactor assumed, for a guest that is already at the start. It ignores the hop back, and so is no rate of diffusion. Neighbours lie within 0.45 Å of the sum of the two covalent radii. Charges and volumes are Bader's, and are null where the program warned of unstable basins at or beside the guest, and for Be, whose charges proved erratic. Moments are Hirshfeld's, and in a host that is otherwise no magnet a small one on the cell alone may be an artefact. atoms_near lists those within 3.6 Å of the guest, by their x, y and z from it in Å. band is at the one k-point, and gives each image's distance of the guest from its start in Å, and its energy in eV. Of the other bands, an unfinished one was usually stopped as too high, so its top is no saddle, and one to no well ends under 0.05 eV below its top. band's_warnings are the program's own codes. estimated_change_at_a_relaxed_volume_eV comes from the pressures and the bulk modulus, and isn't included in any value.", "lab_check": "This sort of host hasn't been checked. In metallic glasses, changes between guests in the main method's mean activation over the host's own atom missed those in measured activation energies of diffusion by 105% of their size.", "known_errors": "Sites differ, and one guest's barriers in one host scatter by a median 60% of their mean. A missed path leaves a barrier too high. Twice as many bowed paths from another seed moved 48 barriers by a mean of 0.000 eV (0.0% of their mean size). Going from the one k-point to the mesh moved 1309 barriers of voids and vacancies by a mean of 0.05 eV (5% of their mean size), and a 3×3×3 mesh then moved 16 voids' barriers by a mean of 0.02 eV (1% of their mean size). VASP's r²SCAN, on the same structures, differed from 23 barriers by a mean of 0.005 eV (0.5% of their mean size). The test of a top's order left 13 voids' barriers unchanged, 12 of them in metallic glasses. Three more, in trial cells of nitrides, gave no comparison, as the repeat found a lower start. No larger cell was tried.", "the_host": {"cells": "3 periodic cells with no surface, chosen from four or five for a low energy and no strong Bragg peak, though so small a cell can be partly ordered or demixed. Learned potentials quenched them from the melt (NEP89, under 1 GPa, at about 7 and 8 K/ps; PET-MAD-S 1.6 at about 300 K/ps), with springs to keep hot anions from pairing. The learned PET-MAD-S 1.6 annealed each briefly and kept whichever of 400 or more local disturbances, swaps of unlike atoms among them, lowered it, and r²SCAN relaxed it to about zero stress. Such a glass can still settle further, and a deposited film can be more porous, less pure or crystalline.", "atoms_in_a_cell": {"B": 30, "N": 45, "Ti": 45}, "in_r²SCAN_without_spin": {"density_g_cm3": 4.27, "one_cell's_rough_bulk_modulus_GPa": 180, "states_at_the_Fermi_level_per_eV_and_atom": 0.31, "mean_Bader_charges_e": {"B": 0.27, "N": -1.88, "Ti": 1.7}}}, "over_the_hops": {"on_Ti_sites": {"substitution_energy_eV": {"count": 4, "mean": {"r²SCAN": 2.6, "PBEsol": 2.33, "RPBE": 2.33}, "r²SCAN's_range": [2.03, 3.25], "r²SCAN's_standard_error": 0.26, "methods'_agreement_beyond_0.05_eV": {"on_each_member's_sign": {"agree": 4, "disagree": 0}, "on_each_pair's_order": {"agree": 6, "disagree": 0}}}, "binding_to_the_vacancy_eV": {"count": 4, "mean": {"r²SCAN": -0.14, "PBEsol": -0.1, "RPBE": -0.11}, "r²SCAN's_range": [-0.35, 0.07], "r²SCAN's_standard_error": 0.09, "methods'_agreement_beyond_0.05_eV": {"on_each_member's_sign": {"agree": 2, "disagree": 0, "too_close_to_tell": 2}, "on_each_pair's_order": {"agree": 4, "disagree": 0, "too_close_to_tell": 2}}}, "barrier_eV": {"count": 4, "mean": {"r²SCAN": 1.98, "PBEsol": 2.05, "RPBE": 1.9}, "r²SCAN's_range": [2.39], "r²SCAN's_standard_error": 0.24, "methods'_agreement_beyond_0.05_eV": {"on_each_member's_sign": {"agree": 4, "disagree": 0}, "on_each_pair's_order": {"agree": 5, "disagree": 0, "too_close_to_tell": 1}}}, "activation_over_the_host's_own_atom_eV": {"count": 4, "mean": {"r²SCAN": 0.92, "PBEsol": 0.91, "RPBE": 0.85}, "r²SCAN's_range": [0.72], "r²SCAN's_standard_error": 0.1, "methods'_agreement_beyond_0.05_eV": {"on_each_member's_sign": {"agree": 4, "disagree": 0}, "on_each_pair's_order": {"agree": 3, "disagree": 2, "too_close_to_tell": 1}}}}}, "hops": [{"hop": 1, "cell": 1, "between_sites_of": "Ti", "barrier_eV": {"r²SCAN": 2.38, "PBEsol": 2.46, "RPBE": 2.15}, "end_over_start_eV": {"r²SCAN": 0.74, "PBEsol": 0.58, "RPBE": 0.69}, "substitution_energy_eV": {"r²SCAN": 2.03, "PBEsol": 1.71, "RPBE": 1.78}, "binding_to_the_vacancy_eV": {"r²SCAN": 0.07, "PBEsol": 0.01, "RPBE": 0.04}, "activation_over_the_host's_own_atom_eV": {"r²SCAN": 0.72, "PBEsol": 0.89, "RPBE": 0.6}, "barrier_of_the_host's_own_atom_eV": {"r²SCAN": 1.59, "PBEsol": 1.57, "RPBE": 1.51}, "vacancy's_formation_energy_with_no_guest_eV": {"PBEsol": 3.95, "RPBE": 3.15}, "log10_of_the_hop's_rate_per_s": {"100 °C": {"r²SCAN": -19.2, "PBEsol": -20.4, "RPBE": -16.2, "spread": 4.2}, "400 °C": {"r²SCAN": -4.6, "PBEsol": -5.3, "RPBE": -3.0, "spread": 2.3}}, "in_r²SCAN": {"with_no_vacancy": {"distance_from_the_site_Å": 0.1, "neighbours": {"B": {"count": 2, "shortest_Å": 2.28, "mean_Å": 2.28}, "N": {"count": 4, "shortest_Å": 2.05, "mean_Å": 2.15}, "Ti": {"count": 8, "shortest_Å": 2.72, "mean_Å": 2.97}}, "charge_e": 1.11, "volume_Å³": 15.3, "moment_μB": 0.0, "cell's_moment_μB": 0.5}, "at_the_start": {"neighbours": {"B": {"count": 2, "shortest_Å": 2.2, "mean_Å": 2.23}, "N": {"count": 4, "shortest_Å": 2.04, "mean_Å": 2.18}, "Ti": {"count": 7, "shortest_Å": 2.74, "mean_Å": 2.99}}, "charge_e": 1.19, "volume_Å³": 15.3, "moment_μB": 0.0}, "at_the_top": {"neighbours": {"B": {"count": 3, "shortest_Å": 2.1, "mean_Å": 2.31}, "N": {"count": 3, "shortest_Å": 2.03, "mean_Å": 2.08}, "Ti": {"count": 7, "shortest_Å": 2.65, "mean_Å": 3.12}}, "charge_e": 1.37, "volume_Å³": 15.1, "moment_μB": 0.3, "cell's_moment_μB": 0.0, "moment's_size_in_each_method_μB": {"r²SCAN": 0.3, "PBEsol": 0.0, "RPBE": 0.0}}, "moving_most_across_the_top": "the guest", "at_the_end": {"neighbours": {"B": {"count": 2, "shortest_Å": 2.22, "mean_Å": 2.31}, "N": {"count": 5, "shortest_Å": 2.05, "mean_Å": 2.14}, "Ti": {"count": 8, "shortest_Å": 2.73, "mean_Å": 3.02}}, "charge_e": 1.74, "volume_Å³": 12.5, "moment_μB": 0.0, "cell's_moment_μB": 0.2}, "jump_Å": 2.51, "neighbours_left_behind": 7, "other_atoms_that_moved_over_1_Å": [], "band": [[0.0, 0.0], [0.0, 0.24], [0.2, 1.3], [0.9, 2.3], [1.5, 2.4], [2.0, 1.75], [2.5, 0.95], [2.5, 0.81]], "moved_with_spin": false, "rise_in_the_cell's_pressure_from_start_to_top_GPa": 1.73, "estimated_change_at_a_relaxed_volume_eV": {"barrier": -0.04}}}, {"hop": 2, "cell": 2, "between_sites_of": "Ti", "doubts": ["Some of these results are doubtful; see the notes after them."], "barrier_eV": {"r²SCAN": 2.39, "PBEsol": 2.74, "RPBE": 2.38}, "end_over_start_eV": {"r²SCAN": -0.39, "PBEsol": -0.26, "RPBE": -0.26}, "substitution_energy_eV": {"r²SCAN": 3.25, "PBEsol": 2.98, "RPBE": 2.93}, "binding_to_the_vacancy_eV": {"r²SCAN": -0.15, "PBEsol": -0.16, "RPBE": -0.14}, "activation_over_the_host's_own_atom_eV": {"r²SCAN": 0.95, "PBEsol": 1.1, "RPBE": 1.0}, "barrier_of_the_host's_own_atom_eV": {"r²SCAN": 1.58, "PBEsol": 1.79, "RPBE": 1.52}, "vacancy's_formation_energy_with_no_guest_eV": {"r²SCAN": 2.52, "PBEsol": 2.88, "RPBE": 2.03}, "log10_of_the_hop's_rate_per_s": {"100 °C": {"r²SCAN": -19.3, "PBEsol": -24.1, "RPBE": -19.2, "spread": 4.9}, "400 °C": {"r²SCAN": -4.7, "PBEsol": -7.4, "RPBE": -4.7, "spread": 2.7}}, "in_r²SCAN": {"with_no_vacancy": {"distance_from_the_site_Å": 0.2, "neighbours": {"B": {"count": 4, "shortest_Å": 2.19, "mean_Å": 2.34}, "N": {"count": 4, "shortest_Å": 2.02, "mean_Å": 2.17}, "Ti": {"count": 6, "shortest_Å": 2.94, "mean_Å": 3.21}}, "charge_e": 1.51, "volume_Å³": 13.9, "moment_μB": 0.0}, "at_the_start": {"neighbours": {"B": {"count": 4, "shortest_Å": 2.19, "mean_Å": 2.32}, "N": {"count": 4, "shortest_Å": 2.04, "mean_Å": 2.17}, "Ti": {"count": 5, "shortest_Å": 2.92, "mean_Å": 3.19}}, "charge_e": 1.61, "volume_Å³": 13.8, "moment_μB": 0.0}, "at_the_top": {"neighbours": {"B": {"count": 4, "shortest_Å": 2.27, "mean_Å": 2.53}, "N": {"count": 3, "shortest_Å": 1.92, "mean_Å": 1.96}, "Ti": {"count": 3, "shortest_Å": 3.08, "mean_Å": 3.37}}, "charge_e": 1.69, "volume_Å³": 17.0, "moment_μB": 1.2, "cell's_moment_μB": 1.7, "moment's_size_in_each_method_μB": {"r²SCAN": 1.2, "PBEsol": 0.6, "RPBE": 1.0}, "atoms_near": "N 0.09 -0.28 -1.90; N -0.37 -0.79 1.77; N 0.72 1.42 1.20; B 1.88 1.26 0.15; B 0.53 0.33 2.28; B 2.64 -0.35 -0.01; B 1.37 -0.94 -2.29; N -2.98 0.07 -0.72; Ti 1.21 1.51 -2.39; N 2.09 2.39 -0.81; B 2.87 -0.58 -1.69; N -0.44 2.86 -1.84; N 1.75 0.07 3.00; Ti -1.07 -2.61 2.09; N 3.12 -1.37 0.87; Ti -0.49 2.53 2.41; B -2.44 1.55 2.04; N 0.49 -3.40 -0.90"}, "moving_most_across_the_top": "the guest", "at_the_end": {"neighbours": {"B": {"count": 2, "shortest_Å": 2.33, "mean_Å": 2.46}, "N": {"count": 5, "shortest_Å": 2.04, "mean_Å": 2.15}, "Ti": {"count": 5, "shortest_Å": 2.83, "mean_Å": 3.05}}, "charge_e": 1.69, "volume_Å³": 14.2, "moment_μB": 0.0}, "jump_Å": 3.01, "neighbours_left_behind": 10, "other_atoms_that_moved_over_1_Å": [], "band": [[0.0, 0.0], [0.1, 0.23], [0.9, 0.94], [1.8, 2.59], [2.5, 1.26], [2.9, 0.37], [3.0, -0.27]], "moved_with_spin": false, "rise_in_the_cell's_pressure_from_start_to_top_GPa": 0.97, "estimated_change_at_a_relaxed_volume_eV": {"barrier": -0.06}}, "notes_on_the_results": {"doubts": ["The single points' electronic states put r²SCAN's barrier about 0.1 eV lower than those in which the atoms were moved."]}}, {"hop": 3, "cell": 2, "between_sites_of": "Ti", "end_over_start_eV": {"r²SCAN": -0.55, "PBEsol": -0.66, "RPBE": -0.62}, "substitution_energy_eV": {"r²SCAN": 2.76, "PBEsol": 2.51, "RPBE": 2.5}, "binding_to_the_vacancy_eV": {"r²SCAN": -0.35, "PBEsol": -0.25, "RPBE": -0.28}, "activation_over_the_host's_own_atom_eV": {"PBEsol": 0.93, "RPBE": 1.09}, "barrier_of_the_host's_own_atom_eV": {"r²SCAN": 0.56, "PBEsol": 0.5, "RPBE": 0.58}, "vacancy's_formation_energy_with_no_guest_eV": {"r²SCAN": 2.94, "PBEsol": 3.47, "RPBE": 2.65}, "log10_of_the_hop's_rate_per_s": {"100 °C": {"r²SCAN": -5.9, "PBEsol": -3.0, "RPBE": -5.8, "spread": 2.9}, "400 °C": {"r²SCAN": 2.7, "PBEsol": 4.3, "RPBE": 2.8, "spread": 1.6}}, "in_r²SCAN": {"with_no_vacancy": {"distance_from_the_site_Å": 0.1, "neighbours": {"B": {"count": 3, "shortest_Å": 2.18, "mean_Å": 2.46}, "N": {"count": 5, "shortest_Å": 2.09, "mean_Å": 2.17}, "Ti": {"count": 7, "shortest_Å": 2.72, "mean_Å": 2.98}}, "charge_e": 1.44, "volume_Å³": 12.8, "moment_μB": 0.0}, "at_the_start": {"neighbours": {"B": {"count": 3, "shortest_Å": 2.18, "mean_Å": 2.44}, "N": {"count": 5, "shortest_Å": 2.02, "mean_Å": 2.17}, "Ti": {"count": 6, "shortest_Å": 2.7, "mean_Å": 3.01}}, "charge_e": 1.61, "volume_Å³": 12.6, "moment_μB": 0.0, "atoms_near": "N -0.99 -1.59 0.77; N 1.35 -0.18 1.61; N 0.57 -0.43 -1.99; B 0.15 2.10 0.57; N 1.07 1.81 -0.63; B -1.76 -0.48 1.40; N -1.84 1.00 -1.16; Ti -2.41 -0.95 -0.76; Ti -2.13 1.60 0.77; B 2.56 -0.81 0.94; Ti -0.52 2.52 -1.71; Ti 1.54 -2.09 -1.73; N -1.59 0.20 2.68; Ti 2.53 1.56 1.01; N 2.69 -1.64 -0.25; Ti 1.97 1.09 -2.36; N 0.89 2.92 1.53; B -2.19 0.80 -2.61; N 0.48 -3.42 -1.02"}, "at_the_top": {"neighbours": {"B": {"count": 3, "shortest_Å": 2.48, "mean_Å": 2.64}, "N": {"count": 6, "shortest_Å": 1.96, "mean_Å": 2.18}, "Ti": {"count": 6, "shortest_Å": 2.69, "mean_Å": 3.11}}, "charge_e": 2.04, "volume_Å³": 11.8, "moment_μB": 0.4, "cell's_moment_μB": 0.1, "moment's_size_in_each_method_μB": {"r²SCAN": 0.4, "PBEsol": 0.0, "RPBE": 0.0}}, "moving_most_across_the_top": "the guest", "at_the_end": {"neighbours": {"B": {"count": 5, "shortest_Å": 2.25, "mean_Å": 2.43}, "N": {"count": 4, "shortest_Å": 2.0, "mean_Å": 2.12}, "Ti": {"count": 6, "shortest_Å": 2.82, "mean_Å": 3.06}}, "charge_e": 1.69, "volume_Å³": 12.5, "moment_μB": 0.0}, "jump_Å": 3.01, "neighbours_left_behind": 11, "other_atoms_that_moved_over_1_Å": [], "band": [[0.0, 0.0], [0.4, 0.27], [1.2, 0.45], [1.5, 0.53], [2.2, 1.47], [2.8, 0.17], [3.1, -0.18], [3.0, -0.46]], "moved_with_spin": false, "rise_in_the_cell's_pressure_from_start_to_top_GPa": -0.83, "estimated_change_at_a_relaxed_volume_eV": {"barrier": -0.03}}}, {"hop": 4, "cell": 3, "between_sites_of": "Ti", "barrier_eV": {"r²SCAN": 1.77, "PBEsol": 1.82, "RPBE": 1.68}, "end_over_start_eV": {"r²SCAN": -0.62, "PBEsol": -0.59, "RPBE": -0.58}, "substitution_energy_eV": {"r²SCAN": 2.37, "PBEsol": 2.13, "RPBE": 2.12}, "binding_to_the_vacancy_eV": {"r²SCAN": -0.11, "PBEsol": -0.02, "RPBE": -0.06}, "activation_over_the_host's_own_atom_eV": {"r²SCAN": 0.82, "PBEsol": 0.73, "RPBE": 0.7}, "barrier_of_the_host's_own_atom_eV": {"r²SCAN": 1.06, "PBEsol": 1.11, "RPBE": 1.04}, "vacancy's_formation_energy_with_no_guest_eV": {"PBEsol": 3.96, "RPBE": 3.14}, "log10_of_the_hop's_rate_per_s": {"100 °C": {"r²SCAN": -11.0, "PBEsol": -11.7, "RPBE": -9.8, "spread": 1.9}, "400 °C": {"r²SCAN": -0.1, "PBEsol": -0.5, "RPBE": 0.6, "spread": 1.1}}, "in_r²SCAN": {"with_no_vacancy": {"distance_from_the_site_Å": 0.1, "neighbours": {"B": {"count": 3, "shortest_Å": 2.37, "mean_Å": 2.4}, "N": {"count": 4, "shortest_Å": 1.98, "mean_Å": 2.06}, "Ti": {"count": 6, "shortest_Å": 2.65, "mean_Å": 2.88}}, "charge_e": 1.32, "volume_Å³": 13.3, "moment_μB": 0.0}, "at_the_start": {"neighbours": {"B": {"count": 3, "shortest_Å": 2.32, "mean_Å": 2.41}, "N": {"count": 4, "shortest_Å": 1.96, "mean_Å": 2.04}, "Ti": {"count": 5, "shortest_Å": 2.75, "mean_Å": 2.91}}, "charge_e": 1.56, "volume_Å³": 13.2, "moment_μB": 0.0, "atoms_near": "N -1.65 0.23 1.03; N -0.81 -0.17 -1.80; N 1.50 1.38 -0.55; N 1.61 -1.31 -0.46; B -1.35 -1.11 1.52; B 0.31 2.29 -0.71; B 1.24 0.02 2.16; Ti 0.47 -2.64 0.63; Ti -1.58 2.16 0.89; Ti 0.91 -1.27 -2.40; Ti 2.97 0.07 -0.19; Ti 1.80 2.28 1.22; N 2.64 0.45 1.87; N 0.03 3.28 0.41; N 0.18 2.55 -2.16; B -1.44 -0.79 -2.95"}, "at_the_top": {"neighbours": {"B": {"count": 2, "shortest_Å": 2.1, "mean_Å": 2.45}, "N": {"count": 4, "shortest_Å": 2.0, "mean_Å": 2.03}, "Ti": {"count": 6, "shortest_Å": 2.79, "mean_Å": 3.24}}, "charge_e": 1.75, "volume_Å³": 13.7, "moment_μB": 0.0}, "moving_most_across_the_top": "the guest", "at_the_end": {"neighbours": {"B": {"count": 3, "shortest_Å": 2.35, "mean_Å": 2.54}, "N": {"count": 5, "shortest_Å": 2.12, "mean_Å": 2.15}, "Ti": {"count": 7, "shortest_Å": 2.83, "mean_Å": 3.02}}, "charge_e": 1.6, "volume_Å³": 12.8, "moment_μB": 0.0}, "jump_Å": 2.79, "neighbours_left_behind": 8, "other_atoms_that_moved_over_1_Å": [], "band": [[0.0, 0.0], [0.1, 0.14], [0.6, 0.86], [1.0, 1.37], [1.2, 1.74], [1.6, 1.5], [2.0, 1.43], [2.7, -0.26], [2.8, -0.58]], "moved_with_spin": false, "rise_in_the_cell's_pressure_from_start_to_top_GPa": -0.11, "estimated_change_at_a_relaxed_volume_eV": {"barrier": 0.0}}}], "run_times": ["r²SCAN relaxations and elastic bands in our DFT code, for a hop into a vacancy, 4 runs (119 atoms): 24 to 37 s each on one H200.", "searches for lower electronic states, and single points in r²SCAN, PBEsol and RPBE, in our DFT code, 6 runs (119 to 120 atoms): 26 to 88 s each on one H200.", "a search for paths on the learned potential PET-MAD-S 1.6, 4 runs (119 atoms): 588 to 669 s each on 4 vCPUs (AMD EPYC).", "r²SCAN relaxations and elastic bands in our DFT code, for a hop into a vacancy, 4 runs (119 atoms): 34 to 60 s each on one H100.", "searches for lower electronic states, and single points in r²SCAN, PBEsol and RPBE, in our DFT code, 9 runs (119 to 120 atoms): 35 to 116 s each on one H100.", "r²SCAN relaxations in our DFT code, of a guest on the host's site, 4 runs (120 atoms): 151 to 154 s each on 8 vCPUs (Intel Xeon).", "r²SCAN relaxation of an element's crystal in our DFT code, 2 runs (1 to 2 atoms): 9 to 12 s each on 8 vCPUs (AMD EPYC).", "PBEsol relaxation of an element's crystal in our DFT code, 2 runs (1 to 2 atoms): 7 to 8 s each on 8 vCPUs (AMD EPYC).", "RPBE relaxation of an element's crystal in our DFT code, 2 runs (1 to 2 atoms): 8 s each on 8 vCPUs (AMD EPYC)."]}